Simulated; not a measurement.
{"fragment": "CHCCC", "formula": "C4H", "face": "θ-CuAl₂(001)", "about": "Part of a network of reactions for the thermal atomic layer deposition of CuAl2 on itself. The slab was cut from the crystal at rev-vdW-DF2's lattice (a = 6.044, c = 4.870 Å), and is 7.1 Å thick, with its lowest 55% of atoms held and Al outermost. In rev-vdW-DF2 it had the lowest surface energy of 29 endings of 9 low-index faces that aren't polar, each in its smallest cell, at chemical potentials midway between those of the film's equilibria with its two neighbouring solids. In rev-vdW-DF2's tests of this slab with Cl, CO and an adatom, a finer k-mesh than the energies' moved an energy of adsorption by up to 0.07 eV (5.8%), a wider cell (where the site was the same) by 0.02 eV (1.8%), and more held layers by 0.10 eV (8.0%), where the percentages are of those energies' mean size. The film is taken to be this form of the crystal, though it may grow in another, or be amorphous.", "method": "Plane-wave PAW DFT. rev-vdW-DF2 made the structures and vibrations, from starts that learned potentials proposed, and r²SCAN+rVV10, optB88-vdW and RPBE are single points on those structures. optB88-vdW is close kin to rev-vdW-DF2, so their agreement shows little, and RPBE has no dispersion, so it binds large fragments too weakly. A star marks what is adsorbed. Each fragment is alone in its cell on a clean face, where a film that grows is crowded and rough. Energies are electronic, with no zero-point energy unless they say so. The slab is Al64Cu24, with its lowest 48 atoms held, in a cell of 1.46 nm² by 22.5 Å, with a dipole correction. Its k-mesh is 3×3 for structures and 3×3 for energies, which are extrapolated from a Gaussian smearing of 0.2 eV. Each energy had a search for lower electronic states. rev-vdW-DF2's also tested for a magnet, and the other methods have spin only where it found one. Free molecules and solids were relaxed in rev-vdW-DF2 too, in cells and meshes of their own, and each method has one cutoff for them and the slab. Atoms count as bonded within 1.22 times the sum of their covalent radii plus 0.1 Å, and hollows of different stacking aren't told apart. Wavenumbers are with the slab held still, so by the reduced mass the stretch of a bond to one of its atoms is too low, by up to about half where that atom is much the lighter.", "search": "The learned potential PET-MAD relaxed 112 starts, which were made by docking it at random sites. It then tried 64 changes to the lowest. Another learned potential relaxed 144 more starts. DFT relaxed 4 of the proposed structures.", "known_errors": ["Against 9 binding energies of H, O and small molecules on Ru, Rh and Ir, derived from measurements, the mean absolute error was 0.33 eV (29% of the mean size) in rev-vdW-DF2, 0.49 (43%) in r²SCAN+rVV10, 0.33 (29%) in optB88-vdW and 0.29 (25%) in RPBE. In rev-vdW-DF2, all of them were too strong. RPBE's error is mostly that of NH₃ and two alkanes, which it binds too weakly or not at all. In rev-vdW-DF2, 7 differences between them of over 0.2 eV (0.61 on average) were 25% off, and 100% had the right sign. So rev-vdW-DF2 missed our pass mark (0.2 eV and 25%, with differences under 50% off and 85% right in sign). Trends between faces are barely tested. No measured case had a halogen, a precursor or a large ligand, or was on Mo or a compound.", "A random 75 early fragments were searched again, about three times as hard and from another seed. In rev-vdW-DF2 that found a state over 0.1 eV lower (3% of a mean formation energy) in 6 of them, by at most 0.8 eV. The larger ones among them had had about 50 to 65 starts on PET-MAD, where later ones have 112."], "first_starts_that_became_something_else_on_PET-MAD": {"cyclo[CCCCH]*": 1}, "formation_energy_eV": {"reaction": "4 CH4(g) → CHCCC* + 7.5 H2(g)", "rev-vdW-DF2": 6.11, "r²SCAN+rVV10": 6.68, "optB88-vdW": 5.94, "RPBE": 7.06, "range": "1.12 eV, 17% of their mean size (0.74 eV without RPBE)", "signs": "agree"}, "in_rev-vdW-DF2": {"bonded": "C to 3 Al; C to 1 Al (×2); C to 2 Al", "bonds_to_the_slab_Å": {"C1–Al(s)": [1.97, 2.05, 2.09], "C2–Al(s)": [2.06], "C3–Al(s)": [2.31], "C4–Al(s)": [2.05, 2.07]}, "own_bonds_Å": {"C1–C2": 1.41, "C2–C3": 1.27, "C3–C4": 1.43, "C4–H5": 1.1}, "bader_charge_e": -3.44, "bader_charges_e": {"C1": -1.64, "C2": -0.38, "C3": -0.35, "C4": -1.11, "H5": 0.04}, "work_function_eV": {"clean": 4.06, "with_it": 4.22}, "largest_move_of_a_slab_atom_Å": 0.57, "poses_and_their_eV_above_it_on_the_structures_mesh": [["C to 3 Al; C to 1 Al (×2); C to 2 Al", 0.0], ["C to 3 Al; C to 1 Al (×2); C to 2 Al", 0.45], ["C to 2 Al and 1 Cu; C to 1 Al; C to 2 Al (×2)", 0.61], ["C to 2 Al and 1 Cu; C to 2 Al (×2); C to 1 Al", 0.75]], "structure_Å": "C1 0.00 0.00 1.30; C2 -1.16 -0.59 1.83; C3 -2.19 -1.32 1.77; C4 -3.28 -2.20 1.50; H5 -3.75 -2.70 2.36; Al(s) -1.41 -0.40 -0.20; Al(s) 0.65 1.59 0.34; Al(s) 1.31 -1.27 0.36; Al(s) -2.52 -3.48 0.07; Al(s) -4.62 -1.40 0.17"}, "run_times": ["a search for a fragment's poses with the learned potential PET-MAD (93 atoms): 683 s on 16 vCPUs (AMD EPYC).", "relaxations with a learned potential, and not DFT (93 atoms): 20 s on one shared H100.", "rev-vdW-DF2 relaxation of a slab, 5 runs (88 to 93 atoms): 45 to 205 s each on 16 vCPUs (AMD EPYC).", "rev-vdW-DF2 single point on a slab, with a search for lower electronic states, 3 runs (88 to 93 atoms): 23 to 308 s each on 16 vCPUs (AMD EPYC).", "r²SCAN+rVV10 single point on a slab, with a search for lower electronic states, 2 runs (88 to 93 atoms): 96 to 165 s each on 16 vCPUs (AMD EPYC).", "optB88-vdW single point on a slab, with a search for lower electronic states, 2 runs (88 to 93 atoms): 29 to 48 s each on 16 vCPUs (AMD EPYC).", "RPBE single point on a slab, with a search for lower electronic states, 2 runs (88 to 93 atoms): 28 to 46 s each on 16 vCPUs (AMD EPYC).", "rev-vdW-DF2 force constants of an adsorbate by finite differences in the DFT code (93 atoms): 1,086 s on 16 vCPUs (AMD EPYC)."]}